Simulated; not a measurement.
{"formula": "BaY2CuO5", "space_group": "Pnma", "property": "the electronic and static permittivities, Born charges and optical vibrations at Γ", "method": {"name": "the dielectric response, starting from the crystal as relaxed in r²SCAN0", "program": "our DFT code", "run_in": "r²SCAN, with HSE06's ε∞", "as_run": ["A magnet's response isn't set up here in r²SCAN0, so the crystal was relaxed again in r²SCAN. Its cell is then 1.4% larger, and its gap on the k-mesh is 1.62 eV."], "in_general": "Perturbation theory gives the electronic permittivity and, except in most magnets, the Born charges. Where it can't take the ground state's functional, another stands in. Harmonic vibrations give the ions' part. Against measurements, r²SCAN's electronic permittivity was typically 5% off (HSE06's 2%), at worst 31% high or 66% low, and the top frequency 3%. Across 120 crystals, r²SCAN's static permittivity was typically 4% off below 20, and 21% above. Our DFT code gives the electrons' response and force constants. A repeat uses VASP. Our own scripts take slopes where runs give only forces or Berry phases, impose symmetry and sum rules, find the modes, and apply Gonze and Lee's formulas.", "caveats": ["Our DFT code calculated the vibrations at Γ and the Born charges in r²SCAN, from the forces and the Berry phases with atoms moved, for the relaxed crystal, in its magnetic order and averaged over that order's domains. Perturbation theory here doesn't take that functional with spin, so the electronic permittivity is HSE06's, on the same structure. In our tests HSE06's electronic permittivity was 5% below the measured one in MnO, and 7 to 25% below PBEsol+U's in four oxides."]}, "notes": ["A magnet's response isn't set up here in r²SCAN0, so the crystal was relaxed again in r²SCAN. Its cell is then 1.4% larger, and its gap on the k-mesh is 1.62 eV.", "Our DFT code calculated the vibrations at Γ and the Born charges in r²SCAN, from the forces and the Berry phases with atoms moved, for the relaxed crystal, in its magnetic order and averaged over that order's domains. Perturbation theory here doesn't take that functional with spin, so the electronic permittivity is HSE06's, on the same structure. In our tests HSE06's electronic permittivity was 5% below the measured one in MnO, and 7 to 25% below PBEsol+U's in four oxides."], "structure": {"cell": {"a": 12.117, "b": 5.637, "c": 7.111}, "sites": [["Ba", "4c", 0.0954, 0.25, 0.0694], ["Y", "4c", 0.2117, 0.25, 0.616], ["Y", "4c", 0.4261, 0.25, 0.8959], ["Cu", "4c", 0.3402, 0.25, 0.2864], ["O", "4c", 0.3997, 0.25, 0.5802], ["O", "8d", 0.0679, 0.5077, 0.665], ["O", "8d", 0.228, 0.0052, 0.3554]], "relaxed_in": "r²SCAN0", "starting_structure": "a measured one from the Crystallography Open Database"}, "values": {"electronic_permittivity": "4.17 (in HSE06, on the structure from r²SCAN)", "static_permittivity": 17.6, "refractive_index": "2.043 (in HSE06, on the structure from r²SCAN)", "birefringence": "0.054 (in HSE06, on the structure from r²SCAN)", "lowest_optical_vibration_at_Γ_in_cm⁻¹": "67 (in r²SCAN)", "highest_vibration_at_Γ_without_the_longitudinal_shift_in_cm⁻¹": "603 (in r²SCAN)", "highest_vibration_at_Γ_with_the_longitudinal_shift_in_cm⁻¹": 614}, "notes_on_the_results": {"notes": ["Electronic permittivity ε∞, with the ions held: 4.26 along a, 4.22 along b and 4.04 along c, with a mean of 4.17. Well below the gap and above the vibrations, the mean gives a refractive index of 2.043, and the birefringence is 0.054.", "Born charges in e, as means over directions, with their range over an element's sites: Ba +2.79, Y +3.67 to +4.05, Cu +1.62, O −2.62 to −2.36.", "Static permittivity, with the ions free and the cell held: 16.6 along a, 17.5 along b and 18.7 along c, with a mean of 17.6. Of the 13.4 that the ions add to the mean, 1.67 comes from the vibration at 303 cm⁻¹ (kinetic energy 72% O and 20% Y), 1.22 from that at 99 cm⁻¹ (61% Ba, 19% O and 10% Y) and 1.18 from that at 220 cm⁻¹ (60% O, 26% Y and 14% Cu). The lowest vibration that adds 0.1 or more is at 97 cm⁻¹ (79% Ba), and adds 1.13. The polar vibrations' mean frequency, weighted by what each adds and taken over inverse squares, is 165 cm⁻¹.", "Optical vibrations at Γ, without the longitudinal shift, run from 67 to 603 cm⁻¹, and number 105. The lowest one's kinetic energy is 79% Ba and 14% Y, and the highest one's 100% O. With the field that a long polar wave brings, the highest frequency in any direction is 614 cm⁻¹, and that vibration's kinetic energy is 92% O.", "For comparison, the crystal was relaxed again and calculated wholly in PBEsol, with a U of 7 eV on Cu. Its volume there is 1.8% smaller. That gives a mean electronic permittivity of 5.19 and a static one of 19.7, with the lowest vibration at 65 cm⁻¹."]}, "run_times": {"this_calculation": ["Our DFT code, r²SCAN single point, 2 runs (72 atoms, spin-polarised): 45 s (16 k-points) and 55 s (48 k-points) on 16 vCPUs (AMD EPYC).", "Our DFT code, r²SCAN relaxation (72 atoms, 16 k-points, spin-polarised, 6 steps): 2.5 min on 16 vCPUs (Intel Xeon).", "Our DFT code, r²SCAN single point with band energies, 3 runs (72 atoms, 48 k-points, spin-polarised): from 70 s (bands at 23 k-points) to 3.4 min (bands at 55 k-points) on 16 vCPUs (AMD EPYC), summing to 5.7 min.", "Our DFT code, r²SCAN finite-difference Γ-point phonons with their ground state (72 atoms, 16 k-points, spin-polarised): 5.3 h on 16 vCPUs (AMD EPYC).", "Our DFT code, r²SCAN single point with Berry-phase polarisation, 55 runs (72 atoms, 48 k-points, spin-polarised): 18 to 55 min each on 16 vCPUs, summing to 26 h.", "Our DFT code, HSE06 single point (72 atoms, 6 k-points, spin-polarised): 1.9 min on 16 vCPUs (AMD EPYC).", "Our DFT code, HSE06 DFPT permittivity and Born charges with their ground state (72 atoms, 6 k-points, spin-polarised): 9.1 h on 32 vCPUs (AMD EPYC).", "Our DFT code, PBEsol+U single point, 3 runs (72 atoms, spin-polarised): from 26 s (12 k-points) to 87 s (48 k-points) on 16 vCPUs (AMD EPYC), summing to 2.4 min.", "Our DFT code, PBEsol+U search for the lowest filling of the orbitals (72 atoms, 4 k-points, spin-polarised, light settings): 28 s on 4 vCPUs (AMD EPYC).", "Our DFT code, PBEsol+U relaxation (72 atoms, 12 k-points, spin-polarised, 6 steps): 32 s on 16 vCPUs (AMD EPYC).", "Our DFT code, PBEsol+U single point with band energies, 3 runs (72 atoms, 48 k-points, spin-polarised): from 1.9 min (bands at 8 k-points) to 2.7 min (bands at 56 k-points) on 16 vCPUs (AMD EPYC), summing to 6.7 min.", "Our DFT code, PBEsol+U DFPT Γ-point phonons, permittivity and Born charges with their ground state (72 atoms, 16 k-points, 128-point k-mesh for the field's response in a reduced basis, spin-polarised): 3.6 h on 32 vCPUs (AMD EPYC).", "Together these used 914 vCPU-hours."]}}